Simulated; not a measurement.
{"formula": "AgAuTeSe3", "space_group": "P2_1/m", "property": "plasma frequency and Fermi velocity", "method": {"name": "r²SCAN+rVV10", "program": "The DFT code and BoltzTraP2 26.3.1", "known_error": "In our tests on 28 metals, its plasma frequencies missed the measured ones by 13% in the median and were mostly too high, most of all in the magnets Fe and FeSn, at 1.7 and 2.6 times the measured."}, "notes": ["BoltzTraP2 interpolated the bands from 545 irreducible k-points. The sums over the Fermi surface are at 300 K, without spin–orbit coupling. The plasma frequency is Drude's, unscreened. All electrons are taken to have one mean free path λ, which isn't calculated. Correlations that make electrons heavier are left out.", "The remaining notes are on the crystal's structure and ground state.", "r²SCAN+rVV10 puts Cu's and Ag's filled d levels too high, so such a compound's gap is typically 0.6 to 1.1 eV too narrow, and can close."], "caution": "Some of these results are doubtful; see the notes after them.", "structure": {"cell": {"a": 4.437, "b": 7.856, "c": 8.646, "beta": 96.69}, "sites": [["Ag", "2e", 0.4893, 0.25, 0.6482], ["Au", "2a", 0, 0, 0], ["Te", "2e", 0.3828, 0.25, 0.9502], ["Se", "2e", 0.3977, 0.25, 0.35], ["Se", "4f", 0.0628, 0.0102, 0.2923]], "relaxed_in": "r²SCAN+rVV10", "starting_structure": "a calculated one, made by putting other elements into a structure from the Materials Project or the Crystallography Open Database and relaxing it with the learned potential PET-OMat"}, "values": {"plasma_frequency_eV": 0.4, "rms_fermi_velocity_1e5_m_per_s": 2.53, "resistivity_times_mean_free_path_1e-16_ohm_m2": 827, "lowest_plasma_frequency_eV": 0.34, "highest_plasma_frequency_eV": 0.44, "resistivity_times_mean_free_path_along_best_axis_1e-16_ohm_m2": 686, "resistivity_times_mean_free_path_along_worst_axis_1e-16_ohm_m2": null}, "ground_state": {"method": "r²SCAN+rVV10", "program": "dft", "energy_above_hull_meV_per_atom": 36, "magnetic_order": "none"}, "notes_on_the_results": {"notes": ["The plasma frequency is 0.44 eV at 5° from [10−1], 0.40 along b and 0.34 at 20° from the normal to the bc plane, with a root mean square of 0.40. On their own k-mesh, these sums have 0.023 states per eV and atom at the Fermi level.", "The resistivity times λ is 686 × 10⁻¹⁶ Ω m² at 2° from [10−1], 820 along b and 1100 at 23° from the normal to the bc plane, with a harmonic mean of 827. A product of over 999 isn't given as a value, since it is only rough, and the k-mesh's noise can make it far too low.", "In this method it has few carriers, whose number rests on a slight overlap of the bands, so these figures are only rough."]}, "run_times": {"this_property": ["r²SCAN+rVV10 single point with band energies, 5 runs (12 atoms, 160 k-points): from 18 s (bands at 84 k-points) to 42 s (bands at 545 k-points) on 16 vCPUs (AMD EPYC), summing to 2.2 min.", "BoltzTraP2, band interpolation and Boltzmann transport, 3 runs (12 atoms, 4 bands): from 2 s (212 irreducible k-points) to 3 s (545 irreducible k-points) on 4 vCPUs (Intel Xeon), summing to 8 s.", "Together these used 37 vCPU-minutes."]}}